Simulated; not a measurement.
{"property": "adsorption energy", "adsorbate": "MoCl5", "adsorbate_name": "molybdenum pentachloride", "adsorbate_formula": "Cl5Mo", "surface": "bare CoSi₂(111), ending in a Si–Co–Si trilayer", "series": ["Adsorption of compounds of Mo on bare CoSi₂(111), ending in a Si–Co–Si trilayer, changing the ligands", "Adsorption of the compounds MCl5 on bare CoSi₂(111), ending in a Si–Co–Si trilayer, changing the central atom M", "Adsorption of MoCl5 on bare silicides and aluminides, changing the compound"], "definition": "The energy of the slab with one adsorbate, less those of the relaxed clean slab and the free adsorbate, so that a negative one means binding. It has no zero-point, thermal or spin–orbit term.", "method": "Plane-wave PAW DFT, with a dipole correction and Gaussian smearing of 0.2 eV, extrapolated to none. r²SCAN+rVV10 relaxed the slabs at a cutoff of 570 eV with a shifted 3×3 mesh. rev-vdW-DF2 and vdW-DF2 each relaxed the lowest structure and its references again, with no search of its own (so a looser form may be lower in it) and with the slab scaled to its own lattice, at 510 eV (570 for vdW-DF2). The free adsorbate is in a box, at Γ with 0.01 eV of smearing. The DFT code's cutoffs are the middle of a smooth edge, and its single points have its search for lower electronic states. Its runs with the adsorbate are spin-polarised, with a free moment.", "slab": "The slab was cut from the bulk crystal, with 3 Si–Co–Si trilayers. The lowest is held at the bulk's places. Its cell has 54 Si and 27 Co, and one adsorbate on one side, which is 0.91 per nm².", "search": "The learned potential PET-MAD with D3 and another learned potential proposed poses from 208 starts and 48 further moves. DFT took a few steps in 13 trials, and went on to relax 7. The search was for the whole molecule, and didn't look for its reactions, whose products may lie much lower. Starts were put in contact, so a barrier may lie between the gas and a structure here.", "known_errors": "This sort of face wasn't checked against measurements. On others r²SCAN+rVV10 mostly bound small adsorbates too strongly, with mean errors of 23% for atoms, radicals and CO on bare metals, 31% for other molecules there and 41% on bare conducting compounds. Against the RPA on its own structures, on Cu, Ru, Mo and TiN, r²SCAN+rVV10 bound molecules more strongly by 0.42 eV on average (44%, in 38 cases), and atoms and radicals by 0.45 eV (12%, in 17). rev-vdW-DF2 did so by 21% and 13%. In 70 random cases, two searches that were at least as thorough as this one differed by over 0.05 eV in five (by up to 1.2 eV, or about 50%), and in a sixth only one of them found a minimum with the molecule whole. So a lower structure is missed in a few per cent or more. In 25 cases, 1.3 to 2 times the area moved the energy by 0.02 eV on average (1%), and 0.19 at most. On ten metallic faces two more held layers moved CO's and O's energies by 0.06 eV on average (2%), and by 0.13 at most.", "adsorption_energy_eV": {"r²SCAN+rVV10": -3.39, "rev-vdW-DF2": -2.66, "vdW-DF2": -1.45}, "agreement": "The 3 functionals agree on the sign. They span 1.94 eV, or 57% of r²SCAN+rVV10's value.", "lower_product_from_another_start": {"about": "So in r²SCAN+rVV10 the whole adsorbate is at best metastable. The barrier to this wasn't calculated and may be high, and other products may lie lower.", "binding": "It is split into Cl3Mo (bonded to the surface's Co and Si), Cl (bonded to the surface's Co and Si) and Cl (bonded to the surface's Si). Within the adsorbate 2 Mo–Cl bonds opened.", "energy_from_the_same_zero_eV": {"r²SCAN+rVV10": -5.16, "rev-vdW-DF2": -4.64, "vdW-DF2": -3.17}}, "log10_of_the_desorption_rate_per_s": {"about": "Only an estimate, which takes the binding energy for the barrier. Its prefactor of 1e16 per second is assumed, and could be off by two or three powers of ten. Each 0.1 eV of error in the energy is about another, and r²SCAN+rVV10 mostly binds too strongly, so the true rate is probably higher, and may lie outside the range. A reaction may come first.", "150 °C": {"r²SCAN+rVV10": -24, "range_over_the_functionals": [-24, -1]}, "300 °C": {"r²SCAN+rVV10": -14, "range_over_the_functionals": [-14, 3]}}, "in_r²SCAN+rVV10": {"geometry": {"about": "A bond here is a distance within 0.4 Å of the sum of two covalent radii, or 0.3 Å with H.", "binding": "Its Mo is bonded to 1 Co and 1 Si of the surface; 2 of its Cl are each bonded to 1 Si of the surface; 2 of its Cl are each bonded to 1 Co and 1 Si of the surface.", "bonds_to_the_surface": {"adsorbate Mo (which had bonds to 5 Cl) to surface Si": {"ang": [2.62], "bond_index_ICOBI": [0.36]}, "adsorbate Mo (which had bonds to 5 Cl) to surface Co": {"ang": [2.83], "bond_index_ICOBI": [0.23]}, "adsorbate Cl (which had bonds to 1 Mo) to surface Si": {"ang": [2.23, 2.24, 2.41, 2.46], "bond_index_ICOBI": [0.58, 0.58, 0.37, 0.37]}, "adsorbate Cl (which had bonds to 1 Mo) to surface Co": {"ang": [2.43, 2.44], "bond_index_ICOBI": [0.18, 0.16]}}, "height_of_its_lowest_Cl_over_the_outermost_Si_ang": 1.83, "its_most_changed_bonds_free_and_adsorbed_ang": {"Mo–Cl": [[2.235, 2.535], [2.306, 2.585], [2.235, 2.453], [2.307, 2.472]]}, "largest_move_in_the_slab_but_for_H_ang": {"Si": 0.24}, "shortest_distance_to_its_periodic_images_ang": 6.43}, "parts_of_the_energy_eV": {"straining_the_slab": 0.53, "straining_the_adsorbate": 2.39, "between_its_periodic_images_without_the_slab": -0.01, "joining_the_two_in_those_shapes": -6.3}, "rVV10's_term_within_the_whole_eV": -0.73, "bader_charges_e": {"net_on_the_adsorbate's_atoms": -1.56, "at_its_closest_bonds_before_and_after": {"adsorbate Mo (which had bonds to 5 Cl)": [2.08, 1.46], "surface Co": [-1.02, -1.16], "adsorbate Cl (which had bonds to 1 Mo)": [-0.39, -0.67], "surface Si": [0.41, 0.65]}}, "dipole_of_the_free_adsorbate_debye": 0.6, "work_function_clean_and_covered_eV": [5.33, 5.69], "d_band_centre_of_the_clean_site_from_the_fermi_level_eV": {"Co": -1.27}, "moments_muB": {"free_adsorbate": 1.0, "clean_slab": 0.0, "slab_with_the_adsorbate": 2.61, "of_which_on_the_adsorbate_by_hirshfeld": 2.53}, "vibrations": {"about": "Harmonic and unscaled. The slab is fixed but for atoms bonded to the adsorbate (unless 6.5 or more times as heavy as their partner), so some modes are partly the slab's. The zero-point change is with all of it fixed. The adsorbed list has only modes with over 12% of their kinetic energy on the adsorbate, so it may lack the Mo–Si, Co–Mo and Si–Cl stretching against the surface, in which mostly the slab's lighter atom moves. Modes against the surface are rough, and those under 100 cm⁻¹ aren't listed.", "free_per_cm": [442, 415, 394, 383, 321, 184, 177, 175, 147, 123], "adsorbed_per_cm": [386, 364, 355, 306, 262, 251, 245, 238, 223, 219, 214, 206, 203, 199, 189, 176, 160, 156, 149, 145, 124, 117, 115, 101], "change_of_zero_point_energy_on_adsorption_eV": 0.01}, "other_relaxed_structures": [{"binding": "Its Mo is bonded to 1 Co and 2 Si of the surface; 4 of its Cl are each bonded to 1 Si of the surface.", "closest_bonds": ["adsorbate Mo (which had bonds to 5 Cl) to surface Co, 2.79 Å", "adsorbate Cl (which had bonds to 1 Mo) to surface Si, 2.23 Å"], "energy_from_the_same_zero_eV": -3.35}, {"binding": "Its Mo is bonded to 1 Co and 2 Si of the surface; 3 of its Cl are each bonded to 1 Si of the surface; 1 of its Cl is bonded to 1 Co and 1 Si of the surface.", "closest_bonds": ["adsorbate Mo (which had bonds to 5 Cl) to surface Si, 2.66 Å", "adsorbate Mo (which had bonds to 5 Cl) to surface Co, 2.81 Å"], "energy_from_the_same_zero_eV": -3.34}], "structure": {"about": "In Å, from the slab's nearest atom, with z along the outward normal.", "cell_ang": [[11.259, 0.0, 0.0], [-5.629, 9.75, 0.0], [0.0, 0.0, 29.0]], "adsorbate": ["Mo -0.79 -2.27 2.03", "Cl -0.01 0.05 2.23", "Cl -3.25 -1.49 1.82", "Cl 1.51 -3.13 2.27", "Cl -1.13 -2.43 4.34", "Cl -1.74 -4.61 1.82"], "nearest_atoms_of_the_slab": ["Si 0.00 0.00 0.00", "Si 1.87 -3.26 0.06", "Si -1.81 -3.26 -0.18", "Co -3.73 -2.19 -0.46", "Co -1.83 -5.48 -0.46", "Si -3.69 0.10 0.00", "Co -0.02 -2.16 -0.69", "Si 0.12 -6.59 0.03", "Si -3.78 -6.61 -0.01", "Si -5.69 -3.30 0.02", "Si -1.90 -1.05 -1.44", "Co 1.90 1.04 -0.73", "Co -1.87 1.09 -0.74", "Si 0.03 -4.38 -1.41", "Co 1.88 -5.42 -0.65", "Si -3.74 -4.36 -1.35", "Co 3.75 -2.21 -0.66"]}}, "as_the_other_functionals_relaxed_it": {"rev-vdW-DF2": {"lattice_longer_by_percent": 0.8, "binding": "Its Mo is bonded to 1 Co and 1 Si of the surface; 2 of its Cl are each bonded to 1 Si of the surface; 2 of its Cl are each bonded to 1 Co of the surface.", "bond_from_its_Mo_to_Si_ang": 2.47}, "vdW-DF2": {"lattice_longer_by_percent": 3.1, "binding": "Its Mo is bonded to 1 Si of the surface; 2 of its Cl are each bonded to 1 Si of the surface; 2 of its Cl are each bonded to 1 Co of the surface.", "bond_from_its_Mo_to_Si_ang": 2.55}}, "orbital_levels_from_the_vacuum_eV": {"about": "An empty level within 1.2 eV of the vacuum is left out.", "r²SCAN+rVV10": {"free_adsorbate": {"highest_filled": -6.44, "lowest_empty": -5.95}}}, "runs_below": "They are those on the slab with its adsorbate, and any that ran out of memory. The references' had like inputs, and are left out with their warnings. The first steps were stopped after six on purpose, which the DFT code can call a failure.", "run_times": ["relaxations with a learned potential, and not DFT (87 atoms): 21 s on one shared H100.", "search for poses with the learned potential PET-MAD-S 1.6.0 and D3 (87 atoms): 878 s on 16 vCPUs (AMD EPYC).", "r²SCAN+rVV10 first steps from several poses in the DFT code, 4 runs (87 atoms): 867 to 3,587 s each on 16 vCPUs (AMD EPYC, Intel Xeon).", "r²SCAN+rVV10 relaxation, 6 runs (87 atoms): 250 to 923 s each on 16 vCPUs (AMD EPYC, Intel Xeon).", "r²SCAN+rVV10 forces at displaced structures, for vibrations, in the DFT code (87 atoms): 11,470 s on 16 vCPUs (AMD EPYC).", "r²SCAN+rVV10 single point, 3 runs (87 atoms): 259 to 2,020 s each on 16 vCPUs (AMD EPYC, Intel Xeon).", "r²SCAN+rVV10 single point (87 atoms): 331 s on 8 vCPUs (AMD EPYC).", "rev-vdW-DF2 relaxation (87 atoms): 285 s on 16 vCPUs (AMD EPYC).", "rev-vdW-DF2 single point (87 atoms): 356 s on 16 vCPUs (Intel Xeon).", "vdW-DF2 relaxation (87 atoms): 367 s on 16 vCPUs (Intel Xeon).", "vdW-DF2 single point (87 atoms): 261 s on 16 vCPUs (AMD EPYC).", "rev-vdW-DF2 relaxation (87 atoms): 353 s on 8 vCPUs (Intel Xeon).", "rev-vdW-DF2 single point (87 atoms): 124 s on 8 vCPUs (Intel Xeon).", "vdW-DF2 relaxation (87 atoms): 436 s on 8 vCPUs (Intel Xeon).", "vdW-DF2 single point (87 atoms): 168 s on 8 vCPUs (Intel Xeon)."]}